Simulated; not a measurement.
{"material": "amorphous SiO₂/largely crystalline HfO₂ with an oxide layer of 75% In and 25% Ta", "family": "dipole layers between amorphous silica and largely crystalline hafnia", "design": {"dopant": "Ta", "codopant": "In", "share": 75}, "added_cations_1e14_per_cm2": {"In": 5.44, "Ta": 1.81}, "method": "Learned potentials made this structure. NEP89 quenched the two films, and PET-MAD relaxed them, and then, with every mass set to 25 u, melted the middle of the stack at 5000 K, held it at 3200 K for 4.5 ps, cooled it to 1400 K in 9 ps and then to 100 K, and relaxed it. r²SCAN at 500 eV (PAW, Γ point, dipole correction) then relaxed it for up to 12 steps, towards 0.12 eV/Å. Atoms tagged 0 stayed where the potentials put them, and those tagged 2 moved as one body. The undoped stacks' and crystalline oxides' values were calculated beforehand in the DFT code, with the same PAW files. A threshold shift is the vacuum step of a blank, which is the same stack with a layer of HfO₂, less this stack's.", "check_against_measurements": "This method missed its check: for six elements, differences between mean shifts were 0.32 V off, where 0.25 was allowed and predicting no change gives 0.44. That supports a large change's direction, and not its size. The other quantities are unchecked. No measured shift was compared for In.", "limits": "There is no silicon channel, gate metal or fixed charge, and the layer was put at the interface by hand. The potentials have no explicit long-range electrostatics. PET-MAD's energies favour large dipoles more than r²SCAN's do, so it probably exaggerates differences between layers. The slab's free faces can set its gap. The melt's height is fixed by an assumed volume for each oxide, which the added thickness mostly repeats.", "note": "This is one small glass. Its step scatters from glass to glass by 0.6 to 1.2 V, depending on the layer, so only the mean of many is a prediction. A state's shares are as the DFT code divides it among the atoms, and another division would give other shares.", "zero_of_the_shifts": "The blank only adds HfO₂ to HfO₂, which should shift nothing, yet its vacuum step lies 0.26 ± 0.05 V from that of the stack with no layer, for an unknown cause. So the zero of these shifts is unsure by about that much, and those from the blank were mostly more negative than the measured ones. This layer's mean shift is negative from the blank and positive from the stack with no layer, so the calculation doesn't show which way it moves a threshold.", "threshold_shift_of_all_cells_V": {"mean": -0.159, "standard_error": 0.066, "cells": 127, "mean_from_the_stack_with_no_layer": 0.106}, "r2SCAN": {"vacuum_step_hafnia_less_silica_eV": -0.682, "slab_gap_eV": 2.855, "highest_filled_state_shares": {"O": 0.96, "Si": 0.0, "Hf": 0.04, "In": 0.0, "Ta": 0.0}, "lowest_empty_state_shares": {"O": 0.53, "Si": 0.03, "Hf": 0.05, "In": 0.36, "Ta": 0.03}, "threshold_shift_V": -1.014, "largest_force_left_eV_per_angstrom": 0.076, "dopants": {"In": {"effective_coordination_number": 4.35, "oxygen_bond_angstrom": 2.1, "share_of_its_oxygens_on_Si": 0.19, "share_of_its_oxygens_on_Hf": 0.76}, "Ta": {"effective_coordination_number": 5.17, "oxygen_bond_angstrom": 1.969, "share_of_its_oxygens_on_Si": 0.0, "share_of_its_oxygens_on_Hf": 0.9}}, "Si_O_Si_bridges": 45, "oxygens_on_one_Si": 6, "O_O_bonds": 0}, "structure_from_the_learned_potentials": {"cell_angstrom": [10.5, 10.5, 29.0], "elements": "O O O O O Si Si O O O O O O O Si O O Si O O O Si Si Si Si O O Si O O O Si O Si O O O O O O O Si O O O Si O Si O O Si Si O O Si O Si O O Si Si O O O Si O Si O O Si O Si O O O O Hf Hf O Hf Hf O O O O O O O O Hf O O Hf Hf O Hf O Hf Hf O O O Hf O Hf Hf O Hf O Hf O O O O Hf O Hf Hf O Hf O Hf O Hf O O O O O O O O O O O O O O O Hf Hf Hf O O O O In O In O In In O O O O In Ta O O O Ta O O O In", "tags": "0001000011000001111000010111010011111001001001101011111011010011100111102112122122111112222121222111112112221121221212221112111222121122212121121111111111111111111111", "positions_angstrom": [[8.595, 2.858, 5.186], [7.49, 2.323, 7.496], [4.572, 2.184, 7.78], [4.099, 4.714, 12.52], [8.938, 7.068, 8.437], [7.246, 3.088, 6.087], [4.482, 1.883, 6.191], [7.182, 4.684, 6.369], [7.803, 3.188, 11.8], [4.876, 0.037, 9.333], [0.291, 10.341, 7.85], [3.583, 8.041, 5.734], [9.866, 8.601, 6.144], [5.073, 6.066, 6.298], [10.054, 2.414, 5.788], [9.911, 4.689, 11.501], [1.776, 6.092, 11.908], [4.706, 1.664, 9.333], [3.438, 1.897, 10.353], [5.875, 2.416, 5.507], [7.478, 7.368, 6.336], [3.532, 6.531, 6.338], [8.811, 2.454, 8.418], [4.258, 8.825, 12.115], [6.568, 6.095, 6.872], [8.702, 3.751, 9.343], [2.269, 10.116, 10.076], [1.458, 2.492, 12.887], [2.935, 6.519, 7.858], [3.301, 4.933, 10.01], [10.207, 0.818, 5.45], [3.209, 9.513, 6.321], [1.331, 1.153, 11.948], [9.991, 8.689, 11.682], [0.547, 8.907, 12.83], [3.754, 10.383, 12.143], [8.991, 1.155, 9.323], [2.65, 5.409, 5.524], [6.499, 6.269, 8.493], [5.971, 2.327, 10.138], [4.184, 0.282, 5.946], [2.167, 3.931, 6.065], [0.903, 5.676, 9.468], [8.343, 9.506, 7.963], [10.048, 2.59, 7.398], [7.644, 6.855, 9.478], [5.838, 1.965, 12.922], [9.527, 10.202, 8.86], [7.712, 5.736, 10.661], [0.786, 3.398, 5.362], [2.839, 4.824, 11.58], [2.675, 0.696, 11.206], [9.882, 9.55, 10.308], [4.09, 8.346, 10.517], [0.42, 5.882, 11.006], [2.064, 4.099, 7.7], [3.619, 9.48, 9.43], [3.624, 7.905, 13.238], [1.741, 9.798, 5.726], [8.502, 4.329, 10.812], [8.673, 8.107, 7.168], [3.147, 9.31, 7.924], [10.006, 7.182, 11.127], [5.915, 8.78, 12.381], [7.148, 9.27, 11.438], [3.262, 2.797, 5.66], [2.335, 5.307, 8.77], [7.234, 8.294, 10.15], [7.202, 0.378, 11.317], [6.667, 1.917, 11.556], [8.445, 8.848, 12.397], [0.245, 10.005, 6.26], [4.057, 2.814, 23.748], [1.557, 0.97, 18.919], [3.659, 4.254, 15.496], [1.615, 2.813, 23.808], [9.804, 0.989, 19.33], [2.765, 4.562, 23.382], [9.265, 8.062, 21.794], [9.638, 6.01, 16.158], [0.176, 6.312, 22.284], [9.306, 9.817, 23.744], [2.658, 4.08, 18.116], [0.162, 6.39, 20.186], [1.946, 1.787, 16.31], [5.255, 10.082, 20.069], [7.788, 9.62, 15.525], [9.305, 2.817, 23.746], [6.864, 2.814, 23.801], [2.764, 1.062, 23.382], [6.544, 1.065, 21.983], [5.191, 2.163, 15.618], [8.011, 4.564, 23.375], [3.28, 0.639, 19.768], [1.615, 9.811, 23.807], [0.178, 2.814, 22.278], [9.267, 1.071, 21.79], [7.438, 8.91, 17.431], [1.55, 10.355, 17.078], [7.851, 10.043, 19.084], [10.054, 0.829, 17.268], [3.602, 6.918, 16.223], [2.764, 8.061, 23.384], [9.26, 4.035, 15.856], [9.804, 4.688, 19.562], [5.426, 6.315, 22.274], [6.54, 4.565, 21.984], [8.011, 8.063, 23.376], [6.521, 0.528, 17.229], [4.258, 8.806, 16.14], [4.017, 1.065, 21.796], [5.439, 4.454, 17.629], [6.864, 6.315, 23.799], [4.057, 9.817, 23.753], [4.302, 8.098, 19.543], [4.016, 8.068, 21.797], [1.029, 8.15, 19.615], [8.014, 1.065, 23.373], [1.293, 1.063, 21.992], [0.18, 9.812, 22.277], [5.567, 8.339, 17.915], [6.069, 4.62, 19.446], [10.419, 2.825, 20.057], [5.427, 2.814, 22.275], [0.931, 6.538, 15.481], [3.425, 9.802, 17.776], [5.783, 2.733, 20.169], [1.291, 4.565, 21.996], [1.617, 6.312, 23.814], [4.06, 6.315, 23.75], [0.116, 5.237, 17.798], [6.865, 9.815, 23.802], [2.701, 7.082, 18.942], [4.516, 1.605, 18.431], [9.262, 4.57, 21.791], [4.013, 4.568, 21.794], [9.306, 6.314, 23.755], [8.003, 2.038, 19.064], [1.292, 8.059, 21.995], [4.548, 3.308, 13.886], [5.426, 9.815, 22.278], [3.568, 2.849, 16.986], [8.628, 6.183, 14.345], [6.542, 8.065, 21.985], [0.147, 2.726, 13.794], [7.941, 4.987, 19.169], [2.155, 5.848, 17.257], [2.672, 9.314, 20.17], [10.359, 2.274, 15.792], [8.514, 7.314, 17.138], [1.766, 7.837, 14.09], [5.285, 5.636, 15.914], [10.471, 9.798, 20.205], [1.756, 3.637, 11.76], [2.341, 9.328, 15.483], [5.227, 10.044, 14.846], [8.111, 3.895, 14.125], [6.441, 1.045, 19.128], [8.012, 1.84, 14.729], [5.33, 6.397, 20.098], [6.2, 4.538, 14.369], [6.506, 0.836, 15.338], [0.641, 8.708, 17.794], [2.851, 2.316, 13.663], [6.004, 7.545, 15.515], [7.533, 7.936, 14.236]]}, "structure_after_r2SCAN": {"cell_angstrom": [10.5, 10.5, 29.0], "elements": "O O O O O Si Si O O O O O O O Si O O Si O O O Si Si Si Si O O Si O O O Si O Si O O O O O O O Si O O O Si O Si O O Si Si O O Si O Si O O Si Si O O O Si O Si O O Si O Si O O O O Hf Hf O Hf Hf O O O O O O O O Hf O O Hf Hf O Hf O Hf Hf O O O Hf O Hf Hf O Hf O Hf O O O O Hf O Hf Hf O Hf O Hf O Hf O O O O O O O O O O O O O O O Hf Hf Hf O O O O In O In O In In O O O O In Ta O O O Ta O O O In", "tags": "0001000011000001111000010111010011111001001001101011111011010011100111102112122122111112222121222111112112221121221212221112111222121122212121121111111111111111111111", "positions_angstrom": [[8.595, 2.858, 5.186], [7.49, 2.323, 7.496], [4.572, 2.184, 7.78], [4.28, 4.848, 12.404], [8.938, 7.068, 8.437], [7.246, 3.088, 6.087], [4.482, 1.883, 6.191], [7.182, 4.684, 6.369], [7.932, 3.163, 11.69], [4.886, 0.053, 9.326], [0.291, 10.341, 7.85], [3.583, 8.041, 5.734], [9.866, 8.601, 6.144], [5.073, 6.066, 6.298], [10.054, 2.414, 5.788], [9.971, 4.728, 11.523], [1.889, 6.178, 11.865], [4.743, 1.68, 9.333], [3.48, 1.952, 10.334], [5.875, 2.416, 5.507], [7.478, 7.368, 6.336], [3.532, 6.531, 6.338], [8.811, 2.454, 8.418], [4.318, 8.884, 12.047], [6.568, 6.095, 6.872], [8.788, 3.794, 9.287], [2.271, 10.201, 10.064], [1.67, 2.646, 12.872], [2.935, 6.519, 7.858], [3.384, 4.994, 9.947], [10.207, 0.818, 5.45], [3.209, 9.513, 6.321], [1.424, 1.281, 11.997], [10.045, 8.735, 11.678], [0.583, 9.042, 12.823], [3.776, 10.429, 12.112], [8.999, 1.16, 9.319], [2.65, 5.409, 5.524], [6.499, 6.269, 8.493], [6.018, 2.316, 10.146], [4.184, 0.282, 5.946], [2.167, 3.931, 6.065], [0.921, 5.674, 9.484], [8.343, 9.506, 7.963], [10.048, 2.59, 7.398], [7.654, 6.852, 9.473], [6.076, 1.974, 12.95], [9.527, 10.202, 8.86], [7.779, 5.736, 10.642], [0.786, 3.398, 5.362], [2.976, 4.945, 11.526], [2.71, 0.768, 11.197], [9.919, 9.564, 10.293], [4.05, 8.37, 10.481], [0.502, 5.916, 11.034], [2.064, 4.099, 7.7], [3.605, 9.524, 9.422], [3.734, 7.959, 13.193], [1.741, 9.798, 5.726], [8.592, 4.343, 10.767], [8.673, 8.107, 7.168], [3.147, 9.31, 7.924], [10.101, 7.222, 11.158], [5.932, 8.893, 12.27], [7.214, 9.286, 11.418], [3.262, 2.797, 5.66], [2.335, 5.307, 8.77], [7.288, 8.292, 10.141], [7.338, 0.39, 11.268], [6.815, 1.918, 11.518], [8.508, 8.873, 12.383], [0.245, 10.005, 6.26], [4.547, 3.228, 23.597], [2.008, 1.346, 18.753], [3.954, 4.446, 15.345], [2.106, 3.227, 23.658], [10.225, 1.373, 19.255], [3.255, 4.976, 23.232], [9.755, 8.476, 21.643], [9.983, 6.231, 16.129], [0.667, 6.726, 22.133], [9.796, 10.231, 23.593], [3.087, 4.361, 18.035], [0.61, 6.761, 20.048], [2.191, 2.038, 16.177], [5.703, 10.504, 19.905], [8.096, 9.978, 15.4], [9.795, 3.231, 23.596], [7.354, 3.228, 23.65], [3.254, 1.476, 23.231], [7.035, 1.479, 21.832], [5.463, 2.402, 15.552], [8.501, 4.978, 23.224], [3.7, 1.059, 19.682], [2.106, 10.225, 23.656], [0.668, 3.228, 22.127], [9.758, 1.484, 21.64], [7.938, 9.432, 17.376], [1.959, 10.601, 16.971], [8.287, 10.506, 19.067], [10.379, 0.987, 17.209], [3.954, 7.148, 16.226], [3.254, 8.475, 23.233], [9.536, 4.266, 15.906], [10.182, 5.056, 19.499], [5.917, 6.729, 22.123], [7.031, 4.979, 21.833], [8.502, 8.477, 23.225], [6.998, 0.938, 17.098], [4.618, 9.009, 15.942], [4.507, 1.479, 21.646], [5.907, 4.847, 17.459], [7.355, 6.729, 23.649], [4.548, 10.231, 23.603], [4.77, 8.536, 19.35], [4.506, 8.482, 21.646], [1.502, 8.513, 19.531], [8.504, 1.479, 23.223], [1.783, 1.477, 21.842], [0.67, 10.226, 22.126], [6.089, 8.761, 17.681], [6.471, 5.057, 19.264], [10.879, 3.214, 19.935], [5.917, 3.228, 22.124], [1.238, 6.745, 15.421], [3.841, 10.034, 17.612], [6.21, 3.158, 20.002], [1.781, 4.979, 21.846], [2.108, 6.726, 23.664], [4.55, 6.729, 23.6], [0.518, 5.556, 17.742], [7.356, 10.229, 23.651], [3.161, 7.438, 18.906], [4.901, 1.956, 18.291], [9.752, 4.984, 21.641], [4.504, 4.982, 21.643], [9.796, 6.728, 23.604], [8.451, 2.482, 18.907], [1.783, 8.472, 21.844], [4.812, 3.478, 13.759], [5.916, 10.229, 22.127], [3.815, 3.067, 16.852], [9.004, 6.319, 14.276], [7.033, 8.479, 21.834], [0.406, 2.996, 13.798], [8.356, 5.424, 19.01], [2.524, 6.161, 17.294], [3.146, 9.722, 20.034], [10.528, 2.449, 15.744], [8.838, 7.759, 16.734], [1.92, 8.095, 14.056], [5.564, 5.84, 15.678], [10.958, 10.192, 20.064], [1.903, 3.751, 11.703], [2.672, 9.585, 15.348], [5.556, 10.308, 14.729], [8.481, 4.184, 14.074], [6.868, 1.501, 18.975], [8.36, 2.133, 14.628], [5.811, 6.846, 19.93], [6.5, 4.679, 14.159], [6.802, 1.137, 15.152], [1.051, 8.954, 17.693], [3.113, 2.466, 13.555], [6.15, 7.72, 15.109], [7.981, 8.119, 14.408]]}, "run_times": ["melt and quench of 2 cells with the learned potential PET-MAD, 64 runs (166 atoms): 2,047 to 6,101 s each on 4 vCPUs (AMD EPYC, Intel Xeon).", "r²SCAN relaxation, 128 runs (166 atoms): 127 to 1,337 s each on 16 vCPUs (AMD EPYC, Intel Xeon).", "HSE06 single point, 4 runs (166 atoms): 655 to 1,292 s each on 16 vCPUs (AMD EPYC, Intel Xeon)."]}